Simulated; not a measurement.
{"formula": "Ca11(CN2)2N6", "space_group": "P4_2/mnm", "property": "relaxed structure and formation energy", "method": {"name": "r²SCAN", "program": "dft", "known_error": "On compounds other than oxides and halides in our tests, it missed measured formation enthalpies by 0.06 eV per atom and volumes by 1.6% on average. Its competing phases and elements may have used one too. Put on one zero, their energies agreed within 0.13 meV per atom in nine of ten, but about one magnetic run in fifty ended in another state."}, "notes": ["A learned potential took the relaxation's first steps, and DFT finished it. No distortion of lower symmetry was looked for, except any that an order of spins or orbitals brings, so the crystal may be unstable against one.", "The hull is built from a list of measured and predicted phases of these elements, in the same method. Most of those were relaxed by a learned potential and then loosely by DFT, which in a few left the potential's cell as it was.", "A label such as Ca1 counts that element's sites, in the structure's order.", "The formation energy is relative to fcc Ca, graphite and N₂ molecules.", "Our list of phases has no other structure of this formula, so none was compared.", "The gap in r²SCAN is typically 20 to 30% too narrow, by our tests."], "structure": {"cell": {"a": 14.449, "c": 3.594}, "sites": [["Ca", "2a", 0, 0, 0], ["Ca", "4f", 0.1671, 0.1671, 0], ["Ca", "8i", 0.1188, 0.6072, 0], ["Ca", "8i", 0.2953, 0.4801, 0], ["C", "4g", 0.1838, 0.8162, 0], ["N", "4g", 0.1234, 0.8766, 0], ["N", "4g", 0.2438, 0.7562, 0], ["N", "4g", 0.4103, 0.5897, 0], ["N", "8i", 0.0283, 0.3109, 0]], "relaxed_in": "r²SCAN", "before_relaxation": {"source": "a calculated one from the Materials Project", "space_group": "P4_2/mnm", "cell": {"a": 14.57, "c": 3.614}, "sites": [["Ca", "2a", 0, 0, 0], ["Ca", "4f", 0.1673, 0.1673, 0], ["Ca", "8i", 0.1183, 0.6063, 0], ["Ca", "8i", 0.2952, 0.4804, 0], ["C", "4g", 0.1842, 0.8158, 0], ["N", "4g", 0.1237, 0.8763, 0], ["N", "4g", 0.2442, 0.7558, 0], ["N", "4g", 0.4102, 0.5898, 0], ["N", "8i", 0.028, 0.3112, 0]]}}, "values": {"formation_energy_eV_per_atom": -0.995, "energy_above_hull_meV_per_atom": 3, "cohesive_energy_eV_per_atom": 4.74, "band_gap_eV": 1.14, "gap_is_direct": true, "least_direct_gap_eV": 1.14, "density_g_per_cm3": 2.68, "volume_Å3_per_atom": 16.31, "magnetic_order": "none", "dimensions_of_bonding": 3, "is_polar": false, "nearest_neighbours_Å": {"C–N": 1.23, "Ca–N": 2.3}, "neighbours": {"Ca1": "6 N (2 at 2.52 and 4 at 2.57 Å) [CaN₆ octahedron]", "Ca2": "6 N (2 at 2.39, 2 at 2.56 and 2 at 2.89 Å) [CaN₆ octahedron, uneven bonds, angles 87 to 97°]", "Ca3": "4 N (2 at 2.36, 1 at 2.43 and 1 at 2.81 Å) [CaN₄, with angles of 95, 99, 101 and 128°]", "Ca4": "5 N (1 at 2.30, 2 at 2.46 and 2 at 2.62 Å) [CaN₅ square pyramid]", "C": "2 N at 1.23 and 1.24 Å (180° apart)", "N1": "1 C at 1.24 Å and 5 Ca (1 at 2.52 and 4 at 2.62 Å)", "N2": "1 C at 1.23 Å and 4 Ca (2 at 2.56 and 2 at 2.81 Å)", "N3": "6 Ca (2 at 2.30, 2 at 2.39 and 2 at 2.57 Å)", "N4": "6 Ca (5 at 2.36 to 2.46 and 1 at 2.89 Å)"}, "shortest_distances_of_other_pairs_Å": {"Ca–Ca": 3.14}, "lowest_mixture_of_other_formulas": [{"formula": "Ca4(CN2)N2", "space_group": "Pnma", "share_of_atoms": 0.783, "formation_energy_eV_per_atom": -1.01, "structure_is_from": "the Materials Project"}, {"formula": "Ca3N2", "space_group": "Ia-3", "share_of_atoms": 0.217, "formation_energy_eV_per_atom": -0.953, "structure_is_from": "the Materials Project"}], "energy_above_that_mixture_meV_per_atom": 3}, "measured": ["The measured highest infrared-active phonon that isn't an LO mode is 2008 cm⁻¹, by infrared spectroscopy, on a powder in a KBr pellet (Reckeweg and DiSalvo, Zeitschrift für Naturforschung B, 2008)."], "notes_on_the_results": {"notes": ["Through its 4 to 6 N, each Ca shares edges with 3 to 12 Ca, and corners with 4 to 12 Ca (Ca–N–Ca 93 to 177°). That count leaves out C.", "The relaxed crystal is itself among the listed phases, one from the Materials Project, and the Materials Project or the COD lists a sample in its space group.", "No moments survive from a start with parallel spins.", "The band gap is direct, at Γ."]}, "run_times": {"relaxation_and_ground_state": ["The learned potential PET-MAD, first guess at the structure, which DFT may not use (46 atoms): 14 s on 4 vCPUs (Intel Xeon).", "r²SCAN single point, 2 runs (46 atoms): 14 s (48 k-points) and 19 s (16 k-points, spin-polarised) on 16 vCPUs (AMD EPYC).", "r²SCAN relaxation (46 atoms, 16 k-points, 5 steps): 22 s on 16 vCPUs (AMD EPYC).", "r²SCAN single point with band energies (46 atoms, 16 k-points, bands at 19 k-points): 18 s on 16 vCPUs (AMD EPYC).", "r²SCAN single point with band energies (46 atoms, 16 k-points, bands at 3 k-points): 36 s on 4 vCPUs (AMD EPYC).", "Together these used 23 vCPU-minutes."]}}